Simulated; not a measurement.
{"formula": "SrSb2", "space_group": "Cmm2", "property": "relaxed structure and formation energy", "method": {"name": "r²SCAN+rVV10", "program": "dft"}, "notes": ["A learned potential took the relaxation's first steps, and DFT finished it. No distortion of lower symmetry was looked for, except any that an order of spins or orbitals brings, so the crystal may be unstable against one.", "The values with spin–orbit coupling rest on a further run, with no atom moved. All the others leave it out.", "The hull is built from a list of measured and predicted phases of these elements, in the same method. Most of those were relaxed by a learned potential and then loosely by DFT, which in a few left the potential's cell as it was.", "The states at the Fermi level are averaged over about 0.1 eV.", "A label such as Sb1 counts that element's sites, in the structure's order.", "The formation energy is relative to fcc Sr (ferromagnetic in r²SCAN+rVV10, unlike the real metal; the moments lower that metal by about 8 meV per Sr atom) and rhombohedral Sb."], "structure": {"cell": {"a": 4.3, "b": 18.25, "c": 4.843}, "sites": [["Sr", "4e", 0, 0.1429, 0], ["Sb", "2a", 0, 0, 0.4929], ["Sb", "2b", 0, 0.5, 0.0817], ["Sb", "4e", 0, 0.3041, 0.5009]], "relaxed_in": "r²SCAN+rVV10", "before_relaxation": {"source": "a calculated one from the Alexandria database", "space_group": "Cmm2", "cell": {"a": 4.348, "b": 18.272, "c": 4.892}, "sites": [["Sr", "4e", 0, 0.144, 0], ["Sb", "2a", 0, 0, 0.4926], ["Sb", "2b", 0, 0.5, 0.0777], ["Sb", "4e", 0, 0.3052, 0.5005]]}}, "values": {"formation_energy_eV_per_atom": -0.8, "energy_above_hull_meV_per_atom": 18, "cohesive_energy_eV_per_atom": 3.31, "band_gap_eV": 0.0, "states_at_fermi_level_per_eV_per_atom": 0.21, "unenhanced_sommerfeld_coefficient_mJ_per_K2_per_mol_of_atoms": 0.5, "density_g_per_cm3": 5.79, "volume_Å3_per_atom": 31.67, "magnetic_order": "none", "formation_energy_with_spin_orbit_eV_per_atom": -0.802, "band_gap_with_spin_orbit_eV": 0.0, "states_at_fermi_level_with_spin_orbit_per_eV_per_atom": 0.21, "dimensions_of_bonding": 3, "is_polar": true, "nearest_neighbours_Å": {"Sb–Sb": 2.92, "Sr–Sb": 3.38}, "neighbours": {"Sr": "10 Sb at 3.38 to 3.81 Å", "Sb1": "2 Sb at 2.93 Å (94° apart) and 4 Sr (2 at 3.54 and 2 at 3.58 Å) [2 more Sb at 3.57 Å]", "Sb2": "2 Sb at 2.93 Å (94° apart) and 4 Sr at 3.40 Å", "Sb3": "2 Sb at 2.92 Å (95° apart) and 6 Sr (4 at 3.38 and 2 at 3.81 Å)"}, "lowest_mixture_of_other_formulas": [{"formula": "Sr2Sb3", "space_group": "P2_1/c", "share_of_atoms": 0.556, "formation_energy_eV_per_atom": -0.97, "structure_is_from": "the Materials Project"}, {"formula": "SrSb3", "space_group": "C2/m", "share_of_atoms": 0.444, "formation_energy_eV_per_atom": -0.61, "structure_is_by_analogy": true}], "energy_above_that_mixture_meV_per_atom": 11}, "notes_on_the_results": {"notes": ["The crystal lies 18 meV per atom above another structure of this formula, one from the Materials Project in space group P2_1/m. That structure has a formation energy of −0.818 eV per atom and 31.8 Å³ per atom, and is listed with 6 atoms in its primitive cell. On its own mesh of k-points, that structure's gap is zero in r²SCAN+rVV10. The Materials Project or the COD lists a sample in that space group.", "No moments survive from a start with parallel spins.", "It has no gap, as the valence and conduction bands overlap, by at least 0.57 eV.", "With spin–orbit coupling it has no gap, as the valence and conduction bands overlap by at least 0.61 eV. Without it there is none, as they overlap by at least 0.57 eV. The two overlaps come from different k-points, so a change in them needn't all be the coupling's."], "on_the_method": {"known_error": "On compounds with a large volume per atom in our tests, it missed measured formation enthalpies by 0.06 eV per atom and volumes by 1.7% on average. Its competing phases and elements may have used any of our builds. Put on one zero, their energies agreed within 0.13 meV per atom in nine of ten, but about one magnetic run in fifty ended in another state."}}, "run_times": {"relaxation_and_ground_state": ["The learned potential PET-MAD, first guess at the structure, which DFT may not use (6 atoms): 9 s on 4 vCPUs (AMD EPYC).", "r²SCAN+rVV10 single point, 4 runs (6 atoms): from 12 s (160 k-points, light settings) to 47 s (450 k-points) on 4 vCPUs (Intel Xeon), summing to 1.7 min.", "r²SCAN+rVV10 relaxation (6 atoms, 216 k-points, 5 steps): 8 s on 16 vCPUs (AMD EPYC).", "r²SCAN+rVV10 single point with band energies, 2 runs (6 atoms, 216 k-points): 18 s (bands at 697 k-points) and 19 s (bands at 214 k-points) on 16 vCPUs.", "r²SCAN+rVV10 single point with band energies (6 atoms, 216 k-points, bands at 15 k-points): 28 s on 4 vCPUs (Intel Xeon).", "r²SCAN+rVV10 single point with density of states (6 atoms, 100 k-points, 800-point k-mesh for the density of states): 14 s on 16 vCPUs (Intel Xeon).", "r²SCAN+rVV10+SOC single point with density of states (6 atoms, 100 k-points, 800-point k-mesh for the density of states): 32 s on 16 vCPUs (Intel Xeon).", "r²SCAN+rVV10+SOC single point with band energies (6 atoms, 100 k-points, bands at 14 k-points): 18 s on 16 vCPUs (Intel Xeon).", "Together these used 38 vCPU-minutes."]}}